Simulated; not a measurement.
{"formula": "Mo2Te3Se", "space_group": "P-6m2", "property": "lattice thermal conductivity", "of": {"temperature_K": 600}, "method": {"name": "the phonons' Boltzmann equation with three-phonon, four-phonon and isotope scattering, and wave-like tunnelling between branches, on forces from r²SCAN+rVV10", "program": "The DFT code, phono3py 4.13 and FourPhonon 1.3, with our own scripts for the force constants", "known_error": "In our test of r²SCAN+rVV10 near 300 K on 14 crystals of layers or chains, and none of molecules, it was typically a factor of 1.4 from the measured value, and mostly too high."}, "notes": ["Te and Se are ordered here on sites with like surroundings, over which a real sample may mix them at random. The conductivity is the ordered model's. Scattering by disorder is left out, so the disordered alloy's may be several times lower, above all where it mixes unlike masses.", "The conductivity is a mean over directions, for the perfect lattice as it is at 0 K, whether or not that survives to this temperature.", "The force constants were fitted to the forces in 90 randomly displaced supercells, with Born charges found by perturbation theory with r²SCAN.", "Across weak bonds the value is the least sure: in three layered crystals, other random supercells moved it by 11 to 24%, and the ratio of the best direction to the worst by up to 37%.", "The strongest bonds set the cubic forces' share, which says little of a loosely held atom.", "The carriers' medians are weighted by the heat that each mode carries, and that of the free path needn't be the product of the other two. These medians follow whichever modes still carry the heat, so more scattering can raise them.", "The carriers' speed along a direction is only its part that way, and the figures that name no direction are of the mean.", "Branches are counted from the lowest at each wavevector.", "The phonons' mesh has 675 wavevectors, and a listed mode's share of the heat is that of all its equivalent wavevectors together. The modes nearest Γ also stand for the longer waves that the mesh misses, so their shares, and those of the lowest frequencies, depend on the mesh.", "Tunnelling between branches is in the conductivity, and is left out of the shares of the heat and of the medians.", "The grains' walls are taken to scatter every phonon. The values by axis within one grain include tunnelling.", "An element's sites are numbered in the order in which the structure lists them.", "Wavevectors q are in the reciprocal axes of the conventional cell.", "The values leave out spin–orbit coupling."], "caution": "Some of these results are doubtful; see the notes after them.", "values": {"conductivity_W_per_m_K": 9.9, "conductivity_by_axis_W_per_m_K": {"a": 14, "b": 14, "c": 0.65}, "isotopically_pure_conductivity_W_per_m_K": 10, "conductivity_in_100_nm_grains_W_per_m_K": 6.1, "conductivity_by_axis_within_one_100_nm_grain_W_per_m_K": {"a": 9.0, "b": 9.0, "c": 0.29}, "frequency_below_which_heat_is_carried_in_100_nm_grains_cm-1": {"50%": 65, "90%": 112}, "percent_of_heat_by_the_lowest_three_branches_in_100_nm_grains": 24, "lattice_thermal_diffusivity_mm2_per_s": 5.9, "isochoric_heat_capacity_MJ_per_m3_K": 1.68, "heat_carriers": {"median_free_path_nm": 48, "median_speed_km_per_s": 2.3, "median_lifetime_ps": 18, "percent_of_heat_capacity_that_carries_half_the_heat": 3.2}, "heat_carriers_along_the_best_direction": {"median_speed_km_per_s": 2.0, "median_lifetime_ps": 18, "percent_of_heat_capacity_that_carries_half_the_heat": 2.1}, "heat_carriers_along_the_worst_direction": {"median_speed_km_per_s": 1.3, "median_lifetime_ps": 66, "percent_of_heat_capacity_that_carries_half_the_heat": 0.08}, "frequency_below_which_heat_is_carried_cm-1": {"50%": 56, "90%": 103}, "percent_of_heat_by_frequency_cm-1": {"0 to 20": 3, "20 to 40": 28, "40 to 60": 25, "60 to 80": 20, "80 to 100": 11, "100 to 120": 6, "120 to 140": 2, "over 140": 3}, "percent_of_heat_by_branch": {"1": 9, "2": 8, "3": 8, "4": 7, "5": 8, "6": 6, "7 to 36": 53}, "modes_that_carry_the_most_heat": [{"branch": 8, "at": "q = (1/15, 0, 1/3)", "equivalent_wavevectors": 12, "frequency_cm-1": 32, "speed_km_per_s": 3.6, "lifetime_ps": 60, "percent_of_heat": 3.8}, {"branch": 8, "at": "q = (1/15, 0, 0)", "equivalent_wavevectors": 6, "frequency_cm-1": 32, "speed_km_per_s": 4.2, "lifetime_ps": 64, "percent_of_heat": 3.2}, {"branch": 9, "at": "q = (1/15, 0, 1/3)", "equivalent_wavevectors": 12, "frequency_cm-1": 35, "speed_km_per_s": 3.3, "lifetime_ps": 49, "percent_of_heat": 1.8}, {"branch": 3, "at": "q = (1/15, 0, 1/3)", "equivalent_wavevectors": 12, "frequency_cm-1": 21, "speed_km_per_s": 2.5, "lifetime_ps": 58, "percent_of_heat": 1.6}, {"branch": 9, "at": "q = (1/15, 1/15, 1/3)", "equivalent_wavevectors": 12, "frequency_cm-1": 53, "speed_km_per_s": 3.6, "lifetime_ps": 32, "percent_of_heat": 1.5}, {"branch": 11, "at": "q = (1/15, 0, 1/3)", "equivalent_wavevectors": 12, "frequency_cm-1": 40, "speed_km_per_s": 3.1, "lifetime_ps": 40, "percent_of_heat": 1.4}, {"branch": 2, "at": "q = (1/15, 0, 0)", "equivalent_wavevectors": 6, "frequency_cm-1": 20, "speed_km_per_s": 2.6, "lifetime_ps": 69, "percent_of_heat": 1.2}, {"branch": 1, "at": "q = (1/15, 0, 0)", "equivalent_wavevectors": 6, "frequency_cm-1": 13, "speed_km_per_s": 2.0, "lifetime_ps": 77, "percent_of_heat": 1.2}], "heat_capacity_weighted_anharmonic_linewidth_percent_of_frequency": 0.86, "cubic_forces_at_classical_thermal_displacements_percent_of_harmonic": 19, "four_phonon_percent_of_heat_carrying_phonons_scattering": 5, "tunnelling_percent_of_conductivity": 1}, "structure": {"cell": {"a": 3.479, "c": 27.843}, "sites": [["Mo", "1a", 0, 0, 0], ["Mo", "1b", 0, 0, 0.5], ["Mo", "2h", "1/3", "2/3", 0.2429], ["Te", "2g", 0, 0, 0.1776], ["Te", "2g", 0, 0, 0.3082], ["Te", "2h", "1/3", "2/3", 0.4347], ["Se", "2h", "1/3", "2/3", 0.0576]], "relaxed_in": "r²SCAN+rVV10", "starting_structure": "a calculated one from the Alexandria database"}, "ground_state": {"method": "r²SCAN+rVV10", "program": "dft", "energy_above_hull_meV_per_atom": 23, "magnetic_order": "none"}, "notes_on_the_results": {"notes": ["The conductivity would be 7% higher without four-phonon scattering, and 10% lower in the relaxation-time approximation.", "Our own correction for the longest sound waves, which phono3py's mesh samples poorly, gives 6% of the conductivity.", "By the fitted force constants, the lowest optical mode at Γ is 16 cm⁻¹, moving the atoms mostly perpendicular to c, with 73% of its kinetic energy on Te (36% on Te1 and 36% on Te2) and 27% on Mo (27% on Mo3); and the lowest mode of the waves that double the cell, at A, is 8 cm⁻¹, moving the atoms mostly perpendicular to c, with 73% of its kinetic energy on Te (34% on Te3 and 20% on Te2) and 27% on Mo (14% on Mo3 and 13% on Mo2). Under 40 cm⁻¹ the fit can be off by tens of cm⁻¹, and can hide a weak instability. A mode can be low because its atoms are heavy, so these shares needn't show which atom is held most loosely.", "In its harmonic spectrum, by frozen waves, a mode at Γ or on the zone's boundary is too soft, beside the calculation's noise, to be sure of its frequency or that it's real.", "The remaining notes are on the crystal's structure and ground state.", "The crystal's relaxation began in space group P3m1 with 12 atoms in the primitive cell, and ended within 0.03 Å of the higher symmetry of space group P-6m2.", "In r²SCAN+rVV10, a gap as narrow as this crystal's is often half the real one, or less."]}, "run_times": {"this_property": ["Drawing of randomly displaced supercells: 1 s on 4 vCPUs (AMD EPYC).", "r²SCAN+rVV10 single point, 94 runs: from 14 s (36 atoms, 16 k-points) to 2.0 min (36 atoms, 72 k-points) on 16 vCPUs, summing to 60 min.", "r²SCAN DFPT permittivity and Born charges with their ground state (12 atoms, 242 k-points, 648-point k-mesh for the density and further k-points of its own for the field's response): 2.3 min on 16 vCPUs (Intel Xeon).", "phono3py and FourPhonon, phonon Boltzmann transport with three-phonon scattering and randomly sampled four-phonon processes, after a fit of force constants to given forces (12 atoms, 675 three-phonon q-points): 2.0 min on 16 vCPUs (AMD EPYC).", "Together these used 17 vCPU-hours."]}}